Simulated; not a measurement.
{"formula": "Sc7CBr12", "space_group": "R3", "property": "band gap and magnetic moments under pressure", "method": {"name": "r²SCAN+rVV10, from cells of slightly less and more volume with the shape and atoms relaxed, at 0 K", "program": "dft", "known_error": "In our tests of r²SCAN on nine mostly stiff crystals without moments, the gap's dE/d ln V was on average 1.0 eV from the measured one and its dE/dP 7 meV per GPa, though a soft crystal's error per GPa can be many times that, and those tests say nothing of a magnet's slopes."}, "notes": ["Those differ slightly, which adds to the error of any difference between the runs, and can by itself fail a check.", "The remaining notes are on the crystal's structure and ground state.", "r²SCAN+rVV10 can choose the wrong magnetic order, or give one to a crystal that really has none."], "caution": "Some of these results are doubtful; see the notes after them.", "values": {"gap_slope_with_pressure_meV_per_GPa": -27.2, "gap_slope_with_log_volume_eV": 0.88, "least_direct_gap_slope_with_log_volume_eV": 0.49, "log_moment_slope_with_log_volume": 2.53, "hydrostatic_bulk_modulus_GPa": 32.5}, "structure": {"cell": {"a": 13.612, "c": 9.176}, "sites": [["Sc", "3a", 0, 0, 0], ["Sc", "9b", 0.0425, 0.8914, 0.3304], ["Sc", "9b", 0.1562, 0.0442, 0.6136], ["C", "3a", 0, 0, 0.4794], ["Br", "9b", 0.0239, 0.4384, 0.1393], ["Br", "9b", 0.0506, 0.8741, 0.8114], ["Br", "9b", 0.102, 0.7444, 0.1444], ["Br", "9b", 0.1892, 0.0542, 0.1426]], "relaxed_in": "r²SCAN+rVV10", "starting_structure": "a calculated one from the Materials Project"}, "ground_state": {"method": "r²SCAN+rVV10", "program": "dft", "energy_above_hull_meV_per_atom": 0, "band_gap_eV": 0.1, "magnetic_order": "antiferromagnetic", "kind_of_order_is_decided_in_this_method": false}, "notes_on_the_results": {"notes": ["With 1% less and more volume (steps of 0.01 in ln V), and the shape and atoms relaxed, in the same magnetic order, the pressure changes by +0.34 and −0.31 GPa, which is a bulk modulus of 32.5 GPa. Each 1% of volume changes a by 0.35% and c by 0.30%.", "The r²SCAN+rVV10 gap changes by −10 meV when squeezed and by +8 meV when stretched, so dE/d ln V is 0.88 eV and dE/dP is −27.2 meV per GPa.", "The least direct gap changes by −6 meV when squeezed and by +4 meV when stretched, so its dE/d ln V is 0.49 eV and its dE/dP is −15.2 meV per GPa.", "The integral of the spin density's size, which is 0.10 μB per atom, changes by −2.52% when squeezed and by +2.55% when stretched, so d ln m/d ln V is 2.53.", "A slope of under 1 eV in the volume is within the method's error, so even its sign is unsure.", "The remaining notes are on the crystal's structure and ground state.", "The magnetic order is undecided, since the lowest states are too close to rank with confidence.", "In its magnetic order, a distortion shifts atoms by up to 0.02 Å, which is averaged out in the structure that is given.", "In r²SCAN+rVV10, a gap as narrow as this crystal's is often half the real one, or less."]}, "run_times": {"this_property": ["r²SCAN+rVV10 relaxation in a fixed cell, 8 runs (80 atoms, 24 k-points, spin-polarised): from 39 min (1 step) to 2.2 h (6 steps) on 16 vCPUs (AMD EPYC), summing to 13 h.", "r²SCAN+rVV10 relaxation in a fixed cell (80 atoms, 24 k-points, spin-polarised, 1 step): 7.1 min on 16 vCPUs (AMD EPYC).", "r²SCAN+rVV10 single point with band energies, 3 runs (80 atoms, 24 k-points, bands at 88 k-points, spin-polarised): 13 to 17 min each on 16 vCPUs (AMD EPYC), summing to 48 min.", "Together these used 218 vCPU-hours."]}}